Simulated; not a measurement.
{"material": "amorphous SiO₂/largely crystalline HfO₂ with an oxide layer of 50% Ca and 50% Sr", "family": "dipole layers between amorphous silica and largely crystalline hafnia", "design": {"dopant": "Sr", "codopant": "Ca", "share": 50}, "added_cations_1e14_per_cm2": {"Ca": 3.63, "Sr": 3.63}, "method": "Learned potentials made this structure. NEP89 quenched the two films, and PET-MAD relaxed them, and then, with every mass set to 25 u, melted the middle of the stack at 5000 K, held it at 3200 K for 4.5 ps, cooled it to 1400 K in 9 ps and then to 100 K, and relaxed it. r²SCAN at 500 eV (PAW, Γ point, dipole correction) then relaxed it for up to 12 steps, towards 0.12 eV/Å. Atoms tagged 0 stayed where the potentials put them, and those tagged 2 moved as one body. The undoped stacks' and crystalline oxides' values were calculated beforehand in the DFT code, with the same PAW files. A threshold shift is the vacuum step of a blank, which is the same stack with a layer of HfO₂, less this stack's.", "check_against_measurements": "This method missed its check: for six elements, differences between mean shifts were 0.32 V off, where 0.25 was allowed and predicting no change gives 0.44. That supports a large change's direction, and not its size. The other quantities are unchecked. No measured shift was compared for Ca. Measured with Sr alone, in other stacks: the most negative of five caps of unknown dose (Kirsch et al., Applied Physics Letters, 2008), whose shifts were 0.25 to 0.6 V in size (Sivasubramani et al., VLSI Symposium 2007).", "limits": "There is no silicon channel, gate metal or fixed charge, and the layer was put at the interface by hand. The potentials have no explicit long-range electrostatics. PET-MAD's energies favour large dipoles more than r²SCAN's do, so it probably exaggerates differences between layers. The slab's free faces can set its gap. The melt's height is fixed by an assumed volume for each oxide, which the added thickness mostly repeats.", "note": "This is one small glass. Its step scatters from glass to glass by 0.6 to 1.2 V, depending on the layer, so only the mean of many is a prediction. A state's shares are as the DFT code divides it among the atoms, and another division would give other shares.", "zero_of_the_shifts": "The blank only adds HfO₂ to HfO₂, which should shift nothing, yet its vacuum step lies 0.26 ± 0.05 V from that of the stack with no layer, for an unknown cause. So the zero of these shifts is unsure by about that much, and those from the blank were mostly more negative than the measured ones.", "threshold_shift_of_all_cells_V": {"mean": -1.178, "standard_error": 0.075, "cells": 127, "mean_from_the_stack_with_no_layer": -0.917}, "r2SCAN": {"vacuum_step_hafnia_less_silica_eV": -1.092, "slab_gap_eV": 4.16, "highest_filled_state_shares": {"O": 0.93, "Si": 0.01, "Hf": 0.04, "Ca": 0.01, "Sr": 0.0}, "lowest_empty_state_shares": {"O": 0.39, "Si": 0.0, "Hf": 0.61, "Ca": 0.01, "Sr": 0.0}, "threshold_shift_V": -0.26, "largest_force_left_eV_per_angstrom": 0.081, "dopants": {"Ca": {"effective_coordination_number": 4.24, "oxygen_bond_angstrom": 2.311, "share_of_its_oxygens_on_Si": 0.54, "share_of_its_oxygens_on_Hf": 0.46}, "Sr": {"effective_coordination_number": 5.51, "oxygen_bond_angstrom": 2.562, "share_of_its_oxygens_on_Si": 0.45, "share_of_its_oxygens_on_Hf": 0.55}}, "Si_O_Si_bridges": 45, "oxygens_on_one_Si": 7, "O_O_bonds": 0}, "structure_from_the_learned_potentials": {"cell_angstrom": [10.5, 10.5, 29.0], "elements": "O O O O Si O O Si O Si O Si O O O O O Si Si O O Si Si Si O Si O O O Si O O O Si Si O O O Si O Si O O Si O Si O O Si O O O O O Si O O O O O O Si O Si Si O O O Si O O Si O O Hf O O O O O Hf O Hf Hf O O O Hf Hf O Hf Hf O O Hf Hf O O O O O O O O O Hf O O Hf Hf O O O O O O O Hf O O O Hf Hf Hf O Hf Hf O O O Hf O O O Hf O O O Hf O Hf O Hf O O Ca Sr O O O Ca Ca Sr Sr Sr O O O O Ca", "tags": "1110101011001110101010100111111101010000011100000000000110011100111100011122121222121121222221111111221212212122121121211121112222122112211121221111111111111111", "positions_angstrom": [[1.855, 10.213, 14.457], [7.569, 8.008, 9.954], [8.228, 1.997, 10.024], [5.884, 2.443, 5.668], [0.795, 0.171, 10.93], [0.564, 1.267, 5.583], [7.828, 3.874, 11.754], [8.22, 1.629, 8.468], [9.084, 5.997, 9.386], [2.604, 4.544, 10.916], [4.979, 0.571, 7.434], [3.121, 4.092, 7.851], [5.457, 0.705, 10.071], [0.442, 9.571, 9.782], [8.608, 8.626, 12.272], [8.508, 2.124, 5.429], [7.143, 1.271, 12.362], [9.2, 8.319, 6.046], [1.444, 8.441, 9.163], [8.0, 7.351, 5.44], [5.696, 2.949, 10.819], [5.835, 0.018, 8.687], [5.909, 0.264, 12.777], [1.862, 1.843, 8.946], [3.276, 1.653, 5.8], [4.356, 7.979, 9.156], [9.874, 6.314, 11.867], [3.302, 4.743, 9.373], [0.945, 4.639, 10.568], [9.662, 7.534, 12.942], [8.906, 6.957, 14.21], [0.964, 7.058, 9.826], [7.012, 6.582, 7.716], [10.452, 5.944, 10.392], [3.934, 6.487, 6.338], [2.983, 8.761, 9.53], [9.583, 1.3, 7.665], [5.411, 6.386, 5.644], [4.66, 1.943, 6.618], [0.157, 7.94, 5.396], [6.974, 6.236, 6.115], [10.47, 0.257, 12.363], [3.297, 1.671, 9.642], [7.26, 2.475, 11.271], [1.915, 0.639, 7.854], [9.534, 1.0, 6.062], [1.792, 3.168, 7.983], [2.84, 7.321, 5.479], [8.152, 7.243, 8.677], [7.395, 0.229, 8.28], [2.162, 9.77, 5.593], [4.149, 7.168, 7.78], [7.429, 4.682, 5.797], [3.195, 5.057, 6.563], [1.643, 8.293, 5.976], [4.534, 1.08, 12.341], [4.814, 7.067, 10.356], [9.048, 9.944, 5.794], [7.467, 2.858, 7.71], [6.093, 9.286, 11.974], [3.04, 5.542, 12.088], [7.216, 8.156, 11.563], [4.41, 3.12, 7.707], [1.981, 0.748, 6.208], [4.386, 1.866, 10.854], [0.789, 1.588, 10.132], [5.545, 8.961, 8.705], [3.217, 3.116, 11.542], [7.337, 3.072, 6.102], [9.196, 7.953, 7.648], [1.437, 8.235, 7.573], [1.161, 9.802, 13.097], [3.298, 5.148, 15.772], [0.494, 8.62, 19.832], [2.234, 0.565, 23.176], [0.481, 6.963, 23.6], [5.426, 3.813, 17.571], [2.237, 9.811, 21.592], [7.561, 0.558, 19.364], [5.735, 9.819, 21.588], [9.233, 0.566, 23.174], [5.734, 7.292, 21.789], [9.277, 10.071, 19.358], [5.734, 0.568, 23.172], [9.475, 6.386, 18.599], [9.153, 8.747, 17.708], [5.734, 2.042, 21.782], [5.225, 5.753, 15.814], [7.485, 8.405, 22.072], [7.485, 4.523, 23.545], [5.734, 5.818, 23.177], [0.486, 3.151, 22.074], [3.985, 4.522, 23.548], [0.487, 3.686, 20.024], [7.647, 7.374, 18.229], [0.531, 2.176, 18.618], [1.988, 8.941, 17.636], [4.156, 5.846, 19.415], [9.548, 3.539, 17.919], [7.2, 5.83, 19.433], [0.484, 4.521, 23.545], [9.235, 7.287, 21.779], [9.8, 0.902, 17.683], [7.487, 6.965, 23.599], [7.535, 8.581, 19.944], [7.485, 3.155, 22.071], [2.234, 7.284, 21.786], [5.673, 4.645, 14.328], [3.983, 8.403, 22.076], [9.054, 4.664, 19.478], [7.484, 9.773, 23.547], [0.483, 9.77, 23.542], [7.453, 3.37, 19.883], [2.234, 2.034, 21.784], [0.432, 0.72, 19.98], [3.976, 9.161, 19.855], [3.982, 6.964, 23.604], [5.661, 4.559, 19.471], [9.235, 2.037, 21.784], [6.192, 8.789, 17.673], [3.953, 3.251, 19.869], [2.491, 4.806, 19.545], [3.984, 3.154, 22.074], [1.462, 4.939, 16.336], [2.288, 1.072, 18.213], [2.124, 9.88, 19.407], [2.234, 5.814, 23.177], [5.734, 4.57, 21.59], [3.983, 1.714, 23.6], [3.985, 9.772, 23.549], [3.908, 2.342, 17.641], [7.483, 1.716, 23.597], [9.232, 9.814, 21.589], [2.093, 3.547, 17.881], [5.871, 9.878, 19.316], [9.235, 4.564, 21.588], [0.484, 1.712, 23.603], [1.553, 6.01, 18.335], [0.463, 7.614, 17.73], [0.574, 8.289, 13.191], [9.234, 5.817, 23.171], [1.089, 3.51, 15.079], [0.485, 8.4, 22.071], [2.236, 4.563, 21.593], [3.528, 1.916, 15.794], [4.398, 7.22, 12.569], [7.26, 8.501, 15.13], [7.0, 6.382, 16.594], [2.105, 10.015, 11.747], [5.139, 0.847, 18.079], [3.527, 3.555, 13.913], [7.758, 5.143, 13.495], [7.53, 2.11, 17.6], [6.23, 5.184, 10.133], [3.988, 9.69, 15.896], [6.719, 6.741, 12.164], [0.566, 6.668, 16.026], [5.892, 10.388, 14.336], [4.943, 7.483, 14.906], [1.279, 1.418, 15.664]]}, "structure_after_r2SCAN": {"cell_angstrom": [10.5, 10.5, 29.0], "elements": "O O O O Si O O Si O Si O Si O O O O O Si Si O O Si Si Si O Si O O O Si O O O Si Si O O O Si O Si O O Si O Si O O Si O O O O O Si O O O O O O Si O Si Si O O O Si O O Si O O Hf O O O O O Hf O Hf Hf O O O Hf Hf O Hf Hf O O Hf Hf O O O O O O O O O Hf O O Hf Hf O O O O O O O Hf O O O Hf Hf Hf O Hf Hf O O O Hf O O O Hf O O O Hf O Hf O Hf O O Ca Sr O O O Ca Ca Sr Sr Sr O O O O Ca", "tags": "1110101011001110101010100111111101010000011100000000000110011100111100011122121222121121222221111111221212212122121121211121112222122112211121221111111111111111", "positions_angstrom": [[1.781, 10.312, 14.399], [7.557, 8.052, 9.918], [8.253, 2.023, 10.017], [5.884, 2.443, 5.668], [0.755, 0.209, 10.896], [0.564, 1.267, 5.583], [7.823, 3.964, 11.694], [8.22, 1.629, 8.468], [9.044, 5.996, 9.399], [2.575, 4.598, 10.85], [4.979, 0.571, 7.434], [3.121, 4.092, 7.851], [5.481, 0.75, 10.051], [0.416, 9.6, 9.754], [8.649, 8.68, 12.19], [8.508, 2.124, 5.429], [7.146, 1.384, 12.34], [9.2, 8.319, 6.046], [1.415, 8.456, 9.158], [8.0, 7.351, 5.44], [5.708, 3.005, 10.747], [5.835, 0.018, 8.687], [5.902, 0.389, 12.73], [1.862, 1.843, 8.946], [3.276, 1.653, 5.8], [4.324, 7.983, 9.152], [9.864, 6.313, 11.866], [3.281, 4.805, 9.332], [0.919, 4.651, 10.52], [9.673, 7.58, 12.891], [8.873, 7.052, 14.15], [0.908, 7.084, 9.82], [7.012, 6.582, 7.716], [10.422, 5.949, 10.383], [3.934, 6.487, 6.338], [2.953, 8.752, 9.544], [9.583, 1.3, 7.665], [5.411, 6.386, 5.644], [4.66, 1.943, 6.618], [0.157, 7.94, 5.396], [6.974, 6.236, 6.115], [10.431, 0.292, 12.326], [3.291, 1.656, 9.632], [7.271, 2.556, 11.224], [1.915, 0.639, 7.854], [9.534, 1.0, 6.062], [1.792, 3.168, 7.983], [2.84, 7.321, 5.479], [8.152, 7.243, 8.677], [7.395, 0.229, 8.28], [2.162, 9.77, 5.593], [4.149, 7.168, 7.78], [7.429, 4.682, 5.797], [3.195, 5.057, 6.563], [1.643, 8.293, 5.976], [4.519, 1.155, 12.279], [4.789, 7.072, 10.348], [9.048, 9.944, 5.794], [7.467, 2.858, 7.71], [6.141, 9.387, 11.985], [2.959, 5.59, 12.043], [7.23, 8.24, 11.524], [4.41, 3.12, 7.707], [1.981, 0.748, 6.208], [4.401, 1.919, 10.798], [0.765, 1.626, 10.11], [5.512, 8.974, 8.73], [3.229, 3.189, 11.447], [7.337, 3.072, 6.102], [9.196, 7.953, 7.648], [1.437, 8.235, 7.573], [1.142, 9.846, 13.038], [3.164, 5.403, 15.497], [0.364, 9.046, 19.502], [2.117, 1.01, 22.838], [0.364, 7.409, 23.262], [5.328, 4.192, 17.223], [2.12, 10.257, 21.254], [7.466, 0.961, 18.976], [5.618, 10.264, 21.25], [9.116, 1.011, 22.836], [5.617, 7.737, 21.451], [9.172, 10.472, 18.998], [5.617, 1.014, 22.834], [9.351, 6.776, 18.258], [9.028, 9.125, 17.355], [5.617, 2.487, 21.444], [5.109, 5.972, 15.651], [7.368, 8.851, 21.734], [7.368, 4.969, 23.207], [5.617, 6.264, 22.839], [0.369, 3.596, 21.736], [3.868, 4.968, 23.21], [0.365, 4.092, 19.684], [7.534, 7.751, 17.967], [0.422, 2.584, 18.274], [1.888, 9.318, 17.348], [4.065, 6.239, 18.946], [9.44, 3.944, 17.574], [7.103, 6.251, 19.216], [0.367, 4.966, 23.207], [9.118, 7.732, 21.441], [9.739, 1.282, 17.299], [7.37, 7.411, 23.261], [7.44, 9.017, 19.622], [7.368, 3.601, 21.733], [2.117, 7.73, 21.448], [5.588, 4.899, 14.149], [3.866, 8.849, 21.738], [8.954, 5.059, 19.146], [7.368, 10.219, 23.209], [0.366, 10.216, 23.204], [7.343, 3.772, 19.522], [2.117, 2.48, 21.446], [0.292, 1.152, 19.639], [3.858, 9.571, 19.532], [3.865, 7.409, 23.266], [5.575, 4.964, 19.139], [9.118, 2.483, 21.446], [6.044, 9.136, 17.391], [3.876, 3.681, 19.553], [2.401, 5.224, 19.214], [3.867, 3.6, 21.736], [1.313, 5.274, 16.057], [2.184, 1.468, 17.901], [2.006, 10.285, 19.085], [2.117, 6.26, 22.839], [5.617, 5.015, 21.252], [3.867, 2.16, 23.262], [3.869, 10.218, 23.211], [3.795, 2.715, 17.316], [7.366, 2.161, 23.259], [9.115, 10.26, 21.251], [2.019, 3.943, 17.603], [5.765, 10.28, 18.998], [9.118, 5.009, 21.25], [0.367, 2.158, 23.265], [1.387, 6.392, 18.05], [0.353, 8.001, 17.396], [0.601, 8.318, 13.083], [9.117, 6.262, 22.833], [0.861, 3.785, 14.911], [0.368, 8.846, 21.733], [2.12, 5.008, 21.254], [3.398, 2.238, 15.5], [4.354, 7.252, 12.525], [7.184, 8.667, 14.878], [6.868, 6.658, 16.408], [2.086, 10.099, 11.698], [5.026, 1.238, 17.78], [3.453, 3.807, 13.734], [7.752, 5.253, 13.44], [7.44, 2.492, 17.228], [6.253, 5.253, 10.12], [3.95, 9.911, 15.752], [6.718, 6.844, 12.138], [0.545, 7.061, 15.712], [5.877, 10.6, 14.297], [4.832, 7.713, 14.748], [1.138, 1.644, 15.39]]}, "run_times": ["melt and quench of 2 cells with the learned potential PET-MAD, 64 runs (160 atoms): 1,929 to 5,325 s each on 4 vCPUs (AMD EPYC, Intel Xeon).", "r²SCAN relaxation, 127 runs (160 atoms): 106 to 887 s each on 16 vCPUs (AMD EPYC, Intel Xeon).", "HSE06 single point, 4 runs (160 atoms): 398 to 723 s each on 16 vCPUs (AMD EPYC, Intel Xeon)."]}